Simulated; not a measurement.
{"formula": "Li4CoF7", "space_group": "Imm2", "property": "altermagnetism and spin splitting", "method": {"name": "r²SCAN+U (U = 2.3 eV on Co)", "program": "dft", "known_error": "Its classing of a given order agreed with a second analysis for all 137 antiferromagnets in our tests, so it is as sure as the calculated order and structure."}, "notes": ["The remaining notes are on the crystal's structure and ground state.", "In our tests on five chlorides and bromides, the gap in r²SCAN with a U was up to 1.5 eV too narrow. We have tested no fluoride, whose gap may be several eV too narrow.", "r²SCAN+U can choose the wrong magnetic order, or give one to a crystal that really has none.", "With a U, an order of the d orbitals can distort a crystal far more than it really does."], "structure": {"cell": {"a": 5.786, "b": 5.844, "c": 8.274}, "sites": [["Li", "4c", 0.253, 0, 0], ["Li", "4d", 0, 0.2507, 0.2543], ["Co", "2a", 0, 0, 0.6278], ["F", "2a", 0, 0, 0.3905], ["F", "2a", 0, 0, 0.8643], ["F", "2b", 0, 0.5, 0.375], ["F", "8e", 0.2317, 0.2361, 0.6273]], "relaxed_in": "r²SCAN+U (U = 2.3 eV on Co)", "starting_structure": "a calculated one, made by putting other elements into a structure from the Materials Project or the Crystallography Open Database and relaxing it with the learned potential PET-OMat"}, "values": {"is_altermagnet": false, "largest_spin_moment_within_a_sphere_μB": 3.19}, "ground_state": {"method": "r²SCAN+U", "program": "dft", "energy_above_hull_meV_per_atom": 42, "magnetic_order": "antiferromagnetic"}, "notes_on_the_results": {"notes": ["In the calculated order, spins are opposed in all of the Co–Co pairs at 5.79 Å and in 3/5 at 5.84 Å. The real crystal's pattern can be another.", "It isn't an altermagnet, since a translation takes one spin's atoms to the other's, which makes the two spins' bands the same at every k-point. None of the orders that were searched is one.", "The remaining notes are on the crystal's structure and ground state.", "The crystal's structure is within 0.1 Å of space group F-43m.", "The crystal's relaxation began in space group F-43m with 12 atoms in the primitive cell, and didn't keep that symmetry."]}}